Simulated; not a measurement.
{"formula": "SrDy2CuO5", "space_group": "Pnma", "property": "band gap", "method": {"name": "HSE06, without phonons or spin–orbit coupling", "program": "our DFT code", "known_error": "In our tests on nine magnetic oxides of copper, HSE06's gap was always wider than the measured one, by 1.4 eV on average."}, "notes": ["Whether the gap is direct is judged in the zone of the magnetic cell, which is twice as large as the crystal's primitive cell and folds its bands.", "Real 4f levels can lie within the gap, and absorb light below it.", "Excitations within a partly filled d shell can absorb light far below this gap.", "The remaining notes are on the crystal's structure and ground state.", "Dy is calculated as trivalent, with its 4f electrons held in the core, so their moment and levels are left out. Its PAW file is pslibrary's, regenerated with an added f projector that was set by agreement with VASP.", "r²SCAN can choose the wrong magnetic order, or give one to a crystal that really has none."], "structure": {"cell": {"a": 11.986, "b": 5.598, "c": 7.086}, "sites": [["Sr", "4c", 0.0875, 0.25, 0.081], ["Dy", "4c", 0.2127, 0.25, 0.6148], ["Dy", "4c", 0.4264, 0.25, 0.8951], ["Cu", "4c", 0.3373, 0.25, 0.2812], ["O", "4c", 0.4048, 0.25, 0.5732], ["O", "8d", 0.0665, 0.5086, 0.6672], ["O", "8d", 0.224, 0.0069, 0.3493]], "relaxed_in": "r²SCAN", "starting_structure": "a measured one from the Crystallography Open Database"}, "values": {"band_gap_eV": 3.85, "gap_type": "direct", "least_direct_gap_eV": 3.85, "sizes_of_the_largest_moments_within_atomic_spheres_μB": {"Cu": 0.71}}, "ground_state": {"method": "r²SCAN", "program": "our DFT code", "energy_above_hull_meV_per_atom": 29, "band_gap_eV": 1.64, "magnetic_order_without_4f_moments": "antiferromagnetic"}, "run_times": {"this_property": ["Our DFT code, HSE06 single point with band energies (72 atoms, 4 k-points, bands at 6 k-points, spin-polarised): 23 min on 32 vCPUs (AMD EPYC)."]}}